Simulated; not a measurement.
{"formula": "C18H14N4O2", "space_group": "P-1", "property": "relaxed structure and formation energy", "method": {"name": "r²SCAN+rVV10", "program": "dft", "known_error": "On molecular and organic crystals with hydrogen in our tests, none with a Hubbard U, it put 14 formation energies 0.1 eV per atom below their measured enthalpies, and made volumes 5% too small, on average. Its competing phases and elements may have used any of our builds. Put on one zero, their energies agreed within 0.13 meV per atom in nine of ten, but about one magnetic run in fifty ended in another state."}, "notes": ["The hull is built from a list of measured and predicted phases of these elements, in the same method. Most of those were relaxed by a learned potential and then loosely by DFT, which in a few left the potential's cell as it was.", "The formation energy leaves out zero-point energy, which matters with so much hydrogen, and in our tests those of compounds rich in N–H bonds lay 0.06 to 0.19 eV per atom below their measured enthalpies.", "The cohesive energy is relative to free atoms, and not to free molecules.", "An organic compound can lie far above the hull and still keep, since its bonds change only over high barriers.", "The groups are judged by their atoms' distances, and leave out bonds to metals.", "A label such as C1 counts that element's sites, in the structure's order.", "The formation energy is relative to graphite, H₂ molecules, O₂ molecules and N₂ molecules.", "Our list of phases has no other structure of this formula, so none was compared.", "In a crystal of molecules, the gap in r²SCAN+rVV10 was typically 35 to 45% narrower than by G₀W₀ in our tests."], "values": {"formation_energy_eV_per_atom": -0.104, "energy_above_hull_meV_per_atom": 203, "cohesive_energy_eV_per_atom": 5.27, "band_gap_eV": 2.61, "gap_is_direct": false, "least_direct_gap_eV": 2.76, "density_g_per_cm3": 1.55, "volume_Å3_per_atom": 8.99, "magnetic_order": "none", "covalent_groups_of_non_metals_per_formula_unit": {"C18H14N4O2": 1}, "dimensions_of_bonding": 0, "is_polar": false, "nearest_neighbours_Å": {"H–N": 1.02, "C–H": 1.08, "C–O": 1.23, "C–N": 1.33, "C–C": 1.39}, "neighbours": {"C1": "2 C at 1.40 Å and 1 N at 1.41 Å", "C2, C3, C6 and C8": "1 H at 1.08 to 1.09 Å and 2 C at 1.39 to 1.40 Å (C–C–C 118 to 121°)", "C4": "3 C (1 at 1.39, 1 at 1.40 and 1 at 1.48 Å)", "C5 and C9": "1 H at 1.09 Å, 1 N at 1.33 to 1.34 Å and 1 C at 1.39 to 1.40 Å (N–C–C 123 to 124°)", "C7": "1 O at 1.23 Å, 1 N at 1.36 Å and 1 C at 1.48 Å", "H1, H2, H4, H5, H6 and H7": "1 C at 1.08 to 1.09 Å", "H3": "1 N at 1.02 Å, facing 1 O at 2.00 Å (N–H···O 159°)", "O": "1 C at 1.23 Å", "N1": "1 H at 1.02 Å and 2 C at 1.36 and 1.41 Å (C–N–C 125°)", "N2": "2 C at 1.33 and 1.34 Å (117° apart)"}, "lowest_mixture_of_other_formulas": [{"formula": "C", "share_of_atoms": 0.461}, {"formula": "NH3", "space_group": "P2_13", "share_of_atoms": 0.21, "formation_energy_eV_per_atom": -0.365, "structure_is_from": "the Materials Project"}, {"formula": "NH3·H2O", "space_group": "Pbca", "share_of_atoms": 0.184, "formation_energy_eV_per_atom": -0.675}, {"formula": "NH4CH2O2N", "space_group": "Ibam", "share_of_atoms": 0.145, "formation_energy_eV_per_atom": -0.731, "structure_is_from": "the Materials Project"}], "energy_above_that_mixture_meV_per_atom": 203}, "measured": ["Measured at an unlisted temperature: a = 5.194 Å, b = 6.926 Å, c = 11.034 Å, α = 94.82°, β = 102.00° and γ = 107.64° (Sarkar and Biradha, Crystal Growth & Design, 2006; COD 4504545). The relaxed volume is 6.5% smaller. In the measured cell, the relaxed fractional coordinates put every atom but H within 0.09 Å of its measured place, and every H within 0.26 Å. A measured place of H is often rough, above all where it was found with X-rays, which hardly see H and put it too near the atom that it is bonded to.", "Measured: volume 9.62 Å³/atom (293 K, diffraction).", "Measured: volume 9.73 Å³/atom (298 K, diffraction)."], "structure": {"cell": {"a": 5.165, "b": 6.779, "c": 10.759, "alpha": 96.97, "beta": 103.27, "gamma": 107.8}, "sites": [["C", "2i", 0.0214, 0.1526, 0.4226], ["C", "2i", 0.0571, 0.6817, 0.2342], ["C", "2i", 0.0654, 0.8403, 0.1635], ["C", "2i", 0.2121, 0.551, 0.2141], ["C", "2i", 0.2279, 0.8633, 0.0761], ["C", "2i", 0.2418, 0.9941, 0.5851], ["C", "2i", 0.2455, 0.3891, 0.2918], ["C", "2i", 0.2643, 0.1455, 0.5086], ["C", "2i", 0.3598, 0.5814, 0.1203], ["H", "2i", 0.0491, 0.0532, 0.8226], ["H", "2i", 0.0614, 0.3345, 0.694], ["H", "2i", 0.1538, 0.6661, 0.6868], ["H", "2i", 0.2516, 0.9932, 0.0246], ["H", "2i", 0.4305, 0.988, 0.6514], ["H", "2i", 0.4698, 0.2568, 0.5151], ["H", "2i", 0.4735, 0.4759, 0.1002], ["O", "2i", 0.4595, 0.339, 0.308], ["N", "2i", 0.0297, 0.304, 0.3434], ["N", "2i", 0.3692, 0.7338, 0.0524]], "relaxed_in": "r²SCAN+rVV10", "before_relaxation": {"source": "a measured one from the Crystallography Open Database", "space_group": "P-1", "cell": {"a": 5.194, "b": 6.926, "c": 11.034, "alpha": 94.82, "beta": 102, "gamma": 107.64}, "sites": [["C", "2i", 0.0231, 0.151, 0.4233], ["C", "2i", 0.0717, 0.6805, 0.2374], ["C", "2i", 0.0775, 0.8339, 0.1654], ["C", "2i", 0.22, 0.5505, 0.2167], ["C", "2i", 0.2276, 0.8518, 0.0763], ["C", "2i", 0.2331, 0.9958, 0.5848], ["C", "2i", 0.2507, 0.3887, 0.2943], ["C", "2i", 0.2568, 0.1454, 0.509], ["C", "2i", 0.36, 0.5775, 0.1224], ["H", "2i", 0.0193, 0.0758, 0.8228], ["H", "2i", 0.0293, 0.3354, 0.7016], ["H", "2i", 0.1062, 0.6551, 0.672], ["H", "2i", 0.2333, 0.9584, 0.0298], ["H", "2i", 0.3905, 0.9931, 0.6421], ["H", "2i", 0.4297, 0.2428, 0.5153], ["H", "2i", 0.455, 0.4873, 0.1072], ["O", "2i", 0.4617, 0.3396, 0.31], ["N", "2i", 0.0353, 0.3032, 0.3449], ["N", "2i", 0.3666, 0.7252, 0.0521]]}}, "notes_on_the_results": {"notes": ["DFT reaches this structure both by itself and after a learned potential has taken the relaxation's first steps. No distortion of lower symmetry was looked for, except any that an order of spins or orbitals brings, so the crystal may be unstable against one.", "Its volume ends 7% smaller than in the measured structure from which it began. The calculation leaves out thermal and zero-point expansion.", "The strongest bonds, judged by their lengths, form separate C₁₈H₁₄O₂N₄ groups, and the shortest contact between those is H–O at 2.00 Å. Between atoms other than H it is O–N at 2.97 Å.", "No moments survive from a start with parallel spins.", "The band gap is indirect, from the zone-boundary point k = (0, 0, 0.5) to the zone-boundary point k = (0.5, 0, −0.5). The least direct gap lies at the zone-boundary point k = (0.5, 0, −0.5). Here k is in the reciprocal axes of the conventional cell."]}, "run_times": {"relaxation_and_ground_state": ["The learned potential PET-MAD, first guess at the structure, which DFT may not use (38 atoms): 28 s on 4 vCPUs (AMD EPYC).", "r²SCAN+rVV10 single point, 2 runs (38 atoms, spin-polarised): 8 s (24 k-points) and 9 s (30 k-points) on 16 vCPUs (Intel Xeon).", "r²SCAN+rVV10 relaxation, 5 runs (38 atoms): from 10 s (32 k-points, 2 steps) to 20 s (24 k-points, 14 steps) on 16 vCPUs (Intel Xeon), summing to 78 s.", "r²SCAN+rVV10 single point with band energies, 3 runs (38 atoms, 32 k-points): from 11 s (bands at 15 k-points) to 28 s (bands at 112 k-points) on 16 vCPUs (Intel Xeon), summing to 54 s.", "Together these used 42 vCPU-minutes."]}}